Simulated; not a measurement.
{"formula": "ZnGeN2", "space_group": "Pna2_1", "property": "thermal expansion", "method": {"name": "the quasi-harmonic approximation to first order (Grüneisen's relation), by finite displacements in r²SCAN", "program": "The DFT code for the forces and stresses, with our own scripts for the phonons and their sums", "known_error": "In our test of r²SCAN on 31 insulators without moments, mostly simple and all bonded in three dimensions, the mean coefficient near 300 K was typically 9% from the measured one, and nine in ten were within 20%, while the seven whose axes were compared, all uniaxial, were typically 1 × 10⁻⁶/K off along an axis and 4 at worst, which a crystal that expands more may exceed."}, "notes": ["The phonons are frozen waves at 4 special wavevectors, in supercells of up to 32 atoms, with the crystal pulled and pushed by up to 0.8%.", "The modes and the stiffness are kept as at 0 K, so above 300 K a real crystal's coefficient usually rises further than these do.", "The full quasi-harmonic approximation, which lets the crystal soften as it swells and here, as a simplification, takes each frequency as a straight line in the strain, tends to overshoot in insulators.", "The listed modes are at the volume of 0 K, and their Grüneisen parameters are for pressure from all sides. A single mode's is less sure than a group's, above all at a low frequency.", "Left out are defects, melting and other changes of phase, and any anharmonicity beyond the modes' shift with strain.", "A mean coefficient is over the directions, and at one temperature unless a range is named. The bulk moduli are Reuss's bound. Those at 0 and 300 K are the static lattice's at those temperatures' volumes, so they have only the softening that comes from swelling. The modes are grouped by frequency, and their Grüneisen parameters are weighted by heat capacity. Those, the thermal pressures and any compliances are at the volume of 0 K with zero-point motion, and the mean coefficient is the thermal pressure over three times the modulus there.", "Wavevectors q are in the reciprocal axes of the conventional cell.", "The remaining notes are on the crystal's structure and ground state.", "The gap in r²SCAN is typically 20 to 30% too narrow, by our tests."], "values": {"mean_linear_expansion_at_300_K_1e-6_per_K": 4.8, "expansion_by_axis_at_300_K_1e-6_per_K": {"a": 4.2, "b": 6.0, "c": 4.1}, "thermal_pressure_by_axis_at_300_K_MPa_per_K": {"a": 2.5, "b": 2.8, "c": 2.5}, "compliances_at_0_K_per_TPa": {"S11": 3.68, "S22": 3.84, "S33": 2.96, "S12": -1.29, "S13": -0.52, "S23": -0.66}, "mean_linear_expansion_by_temperature_1e-6_per_K": {"100 K": 1.4, "200 K": 3.4, "300 K": 4.8, "400 K": 5.6, "500 K": 6.1, "700 K": 6.6, "1000 K": 6.9, "1300 K": 7.0}, "mean_linear_expansion_from_300_to_1000_K_1e-6_per_K": 6.3, "fully_quasi_harmonic_expansion_at_300_K_1e-6_per_K": 4.9, "mean_gruneisen_parameter_at_300_K": 1.01, "mean_frequency_by_half_of_the_modes_cm-1": {"lower": 203, "upper": 624}, "gruneisen_parameter_by_half_of_the_modes": {"lower": 0.8, "upper": 1.4}, "part_of_mean_expansion_by_half_of_the_modes_1e-6_per_K": {"lower": 2.4, "upper": 2.3}, "thermal_pressure_at_300_K_MPa_per_K": 2.6, "zero_point_swelling_percent_of_volume": 0.72, "volume_at_300_K_Å3_per_atom": 11.45, "density_at_300_K_g_per_cm3": 6.02, "static_bulk_modulus_GPa": 186, "bulk_modulus_at_0_K_GPa": 181, "bulk_modulus_at_300_K_GPa": 179, "heat_capacity_at_constant_pressure_at_300_K_J_per_K_mol_atoms": 17.8, "specific_heat_at_300_K_J_per_g_K": 0.429, "calculated_wavevectors": [{"at": "q = (0, 1/2, 0)", "percent_of_zone": 25.0, "modes_as_cm-1_and_gruneisen_parameter": [[97, 0.2], [97, 0.2], [102, 0.2], [102, 0.2], [153, 0.3], [153, 0.3], [168, 1.2], [168, 1.2], [172, 1.23], [172, 1.23], [181, 1.2], [181, 1.2], [196, 0.95], [196, 0.95], [208, 0.86], [208, 0.86], [220, 1.11], [220, 1.11], [277, 0.91], [277, 0.91], [308, 0.95], [308, 0.95], [317, 0.99], [317, 0.99], [457, 1.56], [457, 1.56], [484, 1.51], [484, 1.51], [505, 1.46], [505, 1.46], [531, 1.35], [531, 1.35], [581, 1.47], [581, 1.47], [591, 1.47], [591, 1.47], [637, 1.36], [637, 1.36], [680, 1.23], [680, 1.23], [718, 1.3], [718, 1.3], [750, 1.22], [750, 1.22], [766, 1.2], [766, 1.2], [789, 1.13], [789, 1.13]]}, {"at": "q = (1/2, 1/2, 0)", "percent_of_zone": 25.0, "modes_as_cm-1_and_gruneisen_parameter": [[129, 0.1], [129, 0.1], [130, 0.1], [130, 0.1], [138, 0.7], [138, 0.7], [139, 0.9], [139, 0.9], [168, 1.1], [168, 1.1], [183, 0.72], [183, 0.72], [213, 1.12], [213, 1.12], [220, 1.2], [220, 1.2], [241, 0.73], [241, 0.73], [255, 1.1], [255, 1.1], [301, 1.01], [301, 1.01], [311, 1.03], [311, 1.03], [469, 1.6], [469, 1.6], [473, 1.53], [473, 1.53], [510, 1.49], [510, 1.49], [511, 1.4], [511, 1.4], [585, 1.45], [585, 1.45], [613, 1.41], [613, 1.41], [619, 1.38], [619, 1.38], [665, 1.21], [665, 1.21], [731, 1.29], [731, 1.29], [742, 1.24], [742, 1.24], [779, 1.15], [779, 1.15], [780, 1.17], [780, 1.17]]}, {"at": "q = (0, 1/2, 1/2)", "percent_of_zone": 25.0, "modes_as_cm-1_and_gruneisen_parameter": [[132, 0.1], [132, 0.1], [138, 0.6], [138, 0.6], [140, 0.4], [140, 0.4], [146, 0.5], [146, 0.5], [160, 1.0], [160, 1.0], [167, 0.4], [167, 0.4], [202, 1.09], [202, 1.09], [212, 1.13], [212, 1.13], [242, 0.93], [242, 0.93], [260, 1.18], [260, 1.18], [313, 0.94], [313, 0.94], [330, 1.03], [330, 1.03], [450, 1.71], [450, 1.71], [483, 1.42], [483, 1.42], [490, 1.6], [490, 1.6], [538, 1.36], [538, 1.36], [586, 1.49], [586, 1.49], [608, 1.37], [608, 1.37], [635, 1.35], [635, 1.35], [676, 1.21], [676, 1.21], [718, 1.29], [718, 1.29], [729, 1.28], [729, 1.28], [776, 1.18], [776, 1.18], [790, 1.13], [790, 1.13]]}, {"at": "q = (1/2, 1/2, 1/2)", "percent_of_zone": 25.0, "modes_as_cm-1_and_gruneisen_parameter": [[141, 0.7], [141, 0.7], [146, 0.9], [146, 0.9], [148, 0.3], [148, 0.3], [160, 0.9], [160, 0.9], [165, 0.7], [165, 0.7], [168, 0.9], [168, 0.9], [183, 0.23], [183, 0.23], [186, 0.36], [186, 0.36], [272, 1.24], [272, 1.24], [274, 1.23], [274, 1.23], [308, 1.05], [308, 1.05], [308, 1.05], [308, 1.05], [454, 1.64], [454, 1.64], [479, 1.5], [479, 1.5], [495, 1.57], [495, 1.57], [532, 1.41], [532, 1.41], [603, 1.41], [603, 1.41], [605, 1.38], [605, 1.38], [644, 1.29], [644, 1.29], [659, 1.23], [659, 1.23], [715, 1.29], [715, 1.29], [728, 1.27], [728, 1.27], [778, 1.17], [778, 1.17], [791, 1.15], [791, 1.15]]}]}, "measured": ["Measured: volume 11.40 Å³/atom (diffraction)."], "structure": {"cell": {"a": 5.447, "b": 6.425, "c": 5.188}, "sites": [["Zn", "4a", 0.0837, 0.1246, 0], ["Ge", "4a", 0.0767, 0.6254, 0.0008], ["N", "4a", 0.0661, 0.61, 0.3595], ["N", "4a", 0.0979, 0.1403, 0.3929]], "relaxed_in": "r²SCAN", "starting_structure": "a measured one from the Crystallography Open Database"}, "ground_state": {"method": "r²SCAN", "program": "dft", "energy_above_hull_meV_per_atom": 0, "magnetic_order": "none"}, "notes_on_the_results": {"notes": ["As a check, a set that samples the zone more coarsely (one special wavevector, in a supercell of 32 atoms) gives a mean coefficient of 4.9 × 10⁻⁶/K and a mean Grüneisen parameter of 1.03, both at 300 K. Along an axis the two sets' coefficients differ by up to 0.5 × 10⁻⁶/K. Both sets were chosen by the learned potentials PET-OMAD and PET-MAD, which give 4.8 and 4.9 × 10⁻⁶/K for the mean coefficient at 300 K, on structures that the potentials relaxed and DFT didn't.", "In the coarser set of wavevectors, the Grüneisen parameters of the groups of modes differ by up to 0.04, and their mean frequencies by up to 1%.", "No mode at these wavevectors has a negative Grüneisen parameter.", "In DFT the crystal has no imaginary mode at the wavevectors that were calculated for these numbers, near the volume that zero-point motion gives it. It is stable throughout the zone in the learned potentials PET-OMAD, PET-MAD and PET-OMat, on structures that the potentials relaxed and DFT didn't.", "A separate calculation of its harmonic spectrum, by frozen waves, found no imaginary mode at its own wavevectors."]}, "run_times": {"this_property": ["The learned potential PET-OMAD, relaxation, and quasi-harmonic phonons in supercells (16-atom unit cell): 2.8 min on 4 vCPUs (AMD EPYC).", "The learned potential PET-MAD, relaxation, and quasi-harmonic phonons in supercells (16-atom unit cell): 3.5 min on 4 vCPUs (AMD EPYC).", "The learned potential PET-OMat, relaxation, and quasi-harmonic phonons in supercells (16-atom unit cell): 2.0 min on 4 vCPUs (Intel Xeon).", "r²SCAN single point, 38 runs (16 atoms, 120 k-points): from 16 s (533 eV cutoff) to 34 s on 4 vCPUs (AMD EPYC), summing to 16 min.", "r²SCAN single point, 288 runs (32 atoms): from 12 s (60 k-points, 533 eV cutoff) to 36 s (64 k-points) on 16 vCPUs, summing to 1.7 h.", "Together these used 29 vCPU-hours."]}}